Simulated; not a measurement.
{"property": "XPS core-level shifts at a defect", "host": "monoclinic HfO₂", "formula": "HfO2", "space_group": "P2_1/c", "defect": "an interstitial Cu", "symbol": "Cu_i(+3)", "charge": 3, "series": ["Core-level shifts of the host's atoms around an interstitial guest in monoclinic HfO₂"], "method": "Every value is calculated by DFT, and not measured, in the plane-wave PAW program VASP 6.6.1. The cell has 144 sites, on a lattice from r²SCAN in our DFT code, with one mean-value k-point, a cutoff of 410 eV, a finer grid for the density than usual and the PAW files Cu, Hf_sv_GW and O. The start is the lowest state of this charge in an earlier search of many sites, shapes and spins, in r²SCAN and HSE06. Its relaxation is in the meta-GGA r²SCAN, as a closed shell. That state's bonds, charges and core levels are used to choose at most three atoms, within 5.5 Å of the defect. On that structure, r²SCAN, the screened hybrid HSE06 and the GGA PBEsol give each one's binding energy as the difference of two total energies (ΔSCF), without and with a whole core hole. Its electron leaves the cell, the valence electrons relax, and the atoms and the other core electrons are held. The hole has no spin, and there is no spin–orbit coupling. Such an energy holds a constant of the PAW file, so only its shift is given, from a reference in the same supercell. Our own code aligns each cell with the perfect one by its far atoms' core levels, and takes out the potential of a charged defect's images, as Kumagai and Oba's point charges (Phys. Rev. B 89, 195205) in the crystal's calculated static permittivity. Bader charges are from critic2, with the smooth valence density summed in the whole density's basins, so they can differ from all-electron ones. The warm-ups start from neutral atoms' density, which in a charged cell draws a harmless warning from VASP's mixer (BRMIX).", "definitions": "A positive shift is to a higher binding energy. It's that between two peaks of one sample, with one Fermi level, in the limit of few defects. A defect that moves the Fermi level also moves all the peaks together, which isn't counted. A charged defect's own potential is counted, with no screening by free carriers or by a nearby defect of the other sign. The initial-state part is from the Kohn–Sham core level in the ground state, and the screening part is the rest, which is negative where the electrons screen the hole better than at the reference. The final state is the one that an SCF with a closed shell reached, and there are no satellites, widths or intensities. Few atoms lie beside a dilute defect, so a shift doesn't show that its peak could be seen. A small v is a vacancy.", "lab_check": "This method missed its lab check, whose mark was a mean miss of 25%. On 36 shifts of a host's atom with one or two known bonds changed, r²SCAN's mean miss was 0.63 eV, or 56% of the measured shifts' mean size (59% in HSE06 and 52% in PBEsol). Of the 34 that were measured at 0.3 eV or more, it gave 33 the right sign and 1 almost no shift, but it gave the smaller shift of Si–H in silicon the wrong sign. All are lines of O, C, Si, Ge or As, so no metal's line was checked, and none was measured at a lone defect in a bulk crystal. They are of the same bond at a surface, at an interface or in a film, where its strain, screening and charge differ. Our shift was too large in 13 of the 14 where our defect was charged (mostly O–H), and too small in 15 of the 22 where it was neutral. On 6 shifts between two forms of a guest, mostly in heavily doped or implanted samples, r²SCAN's mean miss was 2.55 eV (89%), with every sign right. Most of that miss is from two shifts in SiO₂ between forms of opposite charge, which it made about 2.5 times too large.", "known_error": "In our tests in r²SCAN, a cell about twice as large moved 35 shifts at 16 charged defects by a mean 0.02 eV (1.5% of their mean size) and at most 0.08, and 12 shifts at 6 neutral ones by a mean 0.04 eV (6%) and at most 0.15, at a deep defect in silicon. A cutoff of 600 eV with harder PAW files for the light elements moved 20 shifts by a mean 0.01 eV (0.7%). Like atoms' core levels in the perfect cells differ by up to 0.04 eV, and mostly by under 0.01, so a shift of under 0.1 eV means little. Searching 61 defects again, with three times the random moves, found a lower state at 7 of their 183 stable charges (4%).", "notes": ["In our tests on a few gas molecules, this PAW file for Hf, with its frozen core, made Hf 4f shifts from the HfO₂ molecule's line about 0.3 eV (19%) larger than all-electron ΔSCF's in PySCF."], "lines": [{"line": "Cu 2p", "atom": "Cu1", "which": "the defect's own Cu", "neighbours_in_r²SCAN": "4 O at 1.83 Å and 2 Hf at 2.58 Å", "Bader_charge_in_r²SCAN_e": 1.13, "against": "the line of Cu_Hf(-3) in the same crystal", "no_value": {"r²SCAN": "With the core hole, the far atoms feel about half of the usual charge or less, by a rough test of ours. So unless a filled defect level is only polarised, the valence band may have given the defect much of an electron, leaving a hole spread over the cell, whose energy this cell can't give."}}, {"line": "O 1s", "atom": "O2", "which": "the O whose bonds the defect changes most, or one of several such, which is on or near a site of its own, 1.8 Å from the nearest part of the defect", "neighbours_in_r²SCAN": "1 Cu at 1.83 Å and 3 Hf at 2.18 to 2.24 Å", "Bader_charge_in_r²SCAN_e": -1.16, "against": "the line of O on the same kind of site in the perfect crystal", "note": "With the hole the lowest empty level lies only 0.16 eV in r²SCAN and 0.12 eV in PBEsol above the highest filled one, at this k-point. So some charge may have fallen towards that hole, or another final state may lie close by, and this shift is less sure.", "shift_eV": {"r²SCAN": 1.52, "HSE06": 1.74, "PBEsol": 1.44}, "shift_from_the_mean_line_of_all_its_sites_eV": {"r²SCAN": 1.28, "HSE06": 1.48, "PBEsol": 1.2}, "agreement_between_methods": "The three methods agree on the sign. They span 0.30 eV, or 19% of their mean size.", "parts_in_r²SCAN_eV": {"initial_state": 2.06, "screening": -0.54}, "alignment_and_images_included_in_r²SCAN_eV": 0.63, "reference_sites_in_r²SCAN": [{"share": 0.5, "neighbours": "4 Hf at 2.14 to 2.25 Å", "Bader_charge_e": -1.36, "shift_from_the_mean_eV": 0.24}, {"is_this_atom's": true, "share": 0.5, "neighbours": "3 Hf at 2.04 to 2.14 Å", "Bader_charge_e": -1.3, "shift_from_the_mean_eV": -0.24}]}, {"line": "Hf 4f", "atom": "Hf6", "which": "the Hf whose bonds the defect changes most, or one of several such, which is on or near a site of its own, 2.6 Å from the nearest part of the defect", "neighbours_in_r²SCAN": "7 O at 2.03 to 2.21 Å and 1 Cu at 2.58 Å", "Bader_charge_in_r²SCAN_e": 2.61, "against": "the line of Hf in the perfect crystal", "shift_eV": {"r²SCAN": 0.7, "HSE06": 0.76, "PBEsol": 0.63}, "agreement_between_methods": "The three methods agree on the sign. They span 0.13 eV, or 19% of their mean size.", "parts_in_r²SCAN_eV": {"initial_state": 0.74, "screening": -0.04}, "alignment_and_images_included_in_r²SCAN_eV": 0.63, "reference_sites_in_r²SCAN": [{"neighbours": "7 O at 2.04 to 2.25 Å", "Bader_charge_e": 2.66}]}], "structure_in_r²SCAN": {"shape": "One Cu lies between the sites, with 4 O at 1.83 Å and 2 Hf at 2.58 Å.", "largest_force_eV_per_Å": 0.03, "triplet_above_the_closed_shell_at_this_structure_and_k_point_eV": 1.24, "nearest_and_most_shifted_atoms": {"columns": "atom, x, y and z (Å from the defect's middle), Bader charge (e), and initial-state shift (eV; Cu 2p, Hf 4f and O 1s) from its own site in the perfect crystal, or for one of the defect's own atoms from its reference", "rows": ["Cu1 0.000 0.000 0.000 +1.13 +8.74", "O2 -0.458 -1.584 0.783 -1.16 +2.06", "O3 0.458 1.585 -0.783 -1.16 +2.06", "O4 0.005 0.803 1.648 -1.17 +1.98", "O5 -0.005 -0.802 -1.648 -1.17 +1.98", "Hf6 1.947 0.227 -1.678 +2.61 +0.74", "Hf7 -1.947 -0.227 1.677 +2.61 +0.74", "O8 2.321 -1.230 -0.145 -1.36 +0.70", "O9 -2.322 1.231 0.145 -1.36 +0.69", "Hf10 1.303 2.472 1.092 +2.67 +0.84", "Hf11 -1.305 -2.471 -1.092 +2.67 +0.84", "O12 2.821 1.280 0.051 -1.36 +0.67", "O13 -2.822 -1.279 -0.051 -1.36 +0.67", "Hf14 1.297 -2.840 1.090 +2.66 +0.66", "Hf15 -1.299 2.841 -1.090 +2.66 +0.66", "O16 1.866 -1.335 2.473 -1.35 +0.58", "O17 2.786 -1.309 -2.772 -1.34 +0.79", "O18 -2.788 1.310 2.772 -1.34 +0.79"]}, "references": {"Cu_Hf(-3)": "One Cu lies 0.73 Å from a 7-fold site of Hf, with 4 O at 1.96 to 2.48 Å."}, "primitive_cell_Å": ["5.1136 0.0000 -0.0068", "0.0000 5.1816 0.0000", "-0.8647 0.0000 5.2237"], "supercell_matrix": [[-1, 2, -1], [1, 2, 1], [2, -1, -1]], "nearest_image_Å": 12.4}, "run_times": ["r²SCAN relaxation in VASP, with core levels and a triplet's single point, 2 runs (144 to 145 atoms): 1,038 to 3,014 s each on 16 vCPUs (AMD EPYC, Intel Xeon).", "r²SCAN relaxation of the perfect cell in VASP, with core levels (144 atoms): 401 s on 16 vCPUs (AMD EPYC).", "r²SCAN single point in VASP, and its Bader charges in critic2, 3 runs (144 to 145 atoms): 417 to 1,501 s each on 16 vCPUs (AMD EPYC).", "r²SCAN single points without a core hole and with each, in VASP, from a semilocal warm-up, 4 runs (144 to 145 atoms): 450 to 2,341 s each on 16 vCPUs (AMD EPYC).", "HSE06 single point without a core hole, in VASP, from a semilocal warm-up, 2 runs (144 to 145 atoms): 1,545 to 2,191 s each on 16 vCPUs (AMD EPYC).", "HSE06 single point with a core hole, in VASP, from a semilocal warm-up, 5 runs (144 to 145 atoms): 1,078 to 1,884 s each on 16 vCPUs (AMD EPYC, Intel Xeon).", "PBEsol single points without a core hole and with each, in VASP, from a semilocal warm-up, 3 runs (144 to 145 atoms): 258 to 971 s each on 16 vCPUs (AMD EPYC, Intel Xeon).", "PBEsol single point without a core hole, in VASP, from a semilocal warm-up (144 atoms): 178 s on 16 vCPUs (AMD EPYC)."]}